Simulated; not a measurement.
{"formula": "BaRuZnP", "space_group": "P4/nmm", "property": "relaxed structure and formation energy", "method": {"name": "r²SCAN", "program": "dft", "known_error": "On compounds other than oxides and halides in our tests, it missed measured formation enthalpies by 0.06 eV per atom and volumes by 1.6% on average. Its competing phases and elements may have used any of our builds. Put on one zero, their energies agreed within 0.13 meV per atom in nine of ten, but about one magnetic run in fifty ended in another state."}, "notes": ["A learned potential took the relaxation's first steps, and DFT finished it. No distortion of lower symmetry was looked for, except any that an order of spins or orbitals brings, so the crystal may be unstable against one.", "The hull is built from a list of measured and predicted phases of these elements, in the same method. Most of those were relaxed by a learned potential and then loosely by DFT, which in a few left the potential's cell as it was.", "In our tests the cohesive energies of 22 transition metals missed by 0.4 eV per atom on average, and a compound carries its elements' errors in proportion.", "The states at the Fermi level are averaged over about 0.1 eV.", "Our list of phases has no other structure of this formula, so none was compared."], "structure": {"origin_choice": 2, "cell": {"a": 4.005, "c": 11.932}, "sites": [["Ba", "2c", 0.25, 0.25, 0.2459], ["Ru", "2a", 0.75, 0.25, 0], ["Zn", "2b", 0.75, 0.25, 0.5], ["P", "2c", 0.25, 0.25, 0.9021]], "relaxed_in": "r²SCAN", "before_relaxation": {"source": "a calculated one from the Alexandria database", "space_group": "P4/nmm", "origin_choice": 2, "cell": {"a": 4.046, "c": 11.893}, "sites": [["Ba", "2c", 0.25, 0.25, 0.2465], ["Ru", "2a", 0.75, 0.25, 0], ["Zn", "2b", 0.75, 0.25, 0.5], ["P", "2c", 0.25, 0.25, 0.901]]}}, "values": {"formation_energy_eV_per_atom": -0.69, "energy_above_hull_meV_per_atom": 102, "cohesive_energy_eV_per_atom": 3.99, "band_gap_eV": 0.0, "states_at_fermi_level_per_eV_per_atom": 0.45, "unenhanced_sommerfeld_coefficient_mJ_per_K2_per_mol_of_atoms": 1.05, "density_g_per_cm3": 5.81, "volume_Å3_per_atom": 23.92, "magnetic_order": "none", "dimensions_of_bonding": 3, "is_polar": false, "nearest_neighbours_Å": {"Ru–P": 2.32, "Zn–Zn": 2.83, "Ba–P": 3.34}, "neighbours": {"Ba": "4 P at 3.34 Å, 4 Ru at 3.55 Å and 4 Zn at 3.63 Å [1 more P at 4.10 Å]", "Ru": "4 P at 2.32 Å and 4 Ru at 2.83 Å [RuP₄ tetrahedron, angles 105 to 119°]", "Zn": "4 Zn at 2.83 Å and 4 Ba at 3.63 Å", "P": "4 Ru at 2.32 Å and 4 Ba at 3.34 Å [PRu₄Ba₄ square antiprism]"}, "lowest_mixture_of_other_formulas": [{"formula": "BaRuP", "space_group": "P4/nmm", "share_of_atoms": 0.45, "formation_energy_eV_per_atom": -0.985, "structure_is_from": "OQMD"}, {"formula": "BaZn5", "space_group": "Cmcm", "share_of_atoms": 0.3, "formation_energy_eV_per_atom": -0.26, "structure_is_from": "the Materials Project"}, {"formula": "BaRu2P2", "space_group": "I4/mmm", "share_of_atoms": 0.25, "formation_energy_eV_per_atom": -1.083, "structure_is_from": "the Materials Project"}], "energy_above_that_mixture_meV_per_atom": 102}, "notes_on_the_results": {"notes": ["Through its 4 P, Ba shares edges with 4 Ba and 4 Ru, and corners with 4 Ba (Ba–P–Ba 116°) and 8 Ru. Through its 4 P, Ru shares edges with 4 Ba and 4 Ru, and corners with 8 Ba and 4 Ru (Ru–P–Ru 119°). That count leaves out Zn.", "The formation energy is relative to bcc Ba, hcp Ru, hcp Zn and black P (measured enthalpies usually start from red P or else from white P, which lies higher).", "No lower state came from starting with parallel or opposed spins."]}, "run_times": {"relaxation_and_ground_state": ["The learned potential PET-MAD, first guess at the structure, which DFT may not use (8 atoms): 12 s on 4 vCPUs (AMD EPYC).", "r²SCAN single point, 11 runs: from 8 s (8 atoms, 243 k-points, light settings) to 23 s (16 atoms, 98 k-points, spin-polarised, light settings) on 4 vCPUs (AMD EPYC), summing to 2.4 min.", "r²SCAN single point, 2 runs (16 atoms, spin-polarised, light settings): 9 s (100 k-points) and 14 s (128 k-points) on 16 vCPUs (AMD EPYC).", "r²SCAN relaxation (8 atoms, 196 k-points, 6 steps): 20 s on 4 vCPUs (AMD EPYC).", "r²SCAN single point with band energies (8 atoms, 256 k-points, bands at 115 k-points): 17 s on 4 vCPUs (AMD EPYC).", "Together these used 19 vCPU-minutes."]}}